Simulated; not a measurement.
{"formula": "Tl3PaPu3Se8", "space_group": "R-3m", "property": "magnetic ground state among collinear orders", "method": {"name": "r²SCAN+rVV10", "program": "dft", "known_error": "On compounds of Ce, Yb and the actinides in our tests, it told rightly whether a magnet has a net moment or is an antiferromagnet in 29 of 41, and gave moments to 30 of 43 that have no magnetic order."}, "notes": ["The moments are spins alone, and a site's is that within a sphere whose radius is about 0.4 of its atom's shortest bond.", "A label such as Se1 counts that element's sites, in the structure's order.", "The values with spin–orbit coupling rest on a further run, with no atom moved and the spins started along c. All the others leave it out. A small change in an actinide's spin doesn't show that the coupling matters little.", "Few compounds of Pa have been made, so a missing competing phase is likelier than usual.", "A partly filled 5f shell has several states in r²SCAN, and a calculation can end in one that is up to 0.1 eV per atom above the lowest, with another gap and another ranking of the magnetic orders.", "The moments on protactinium and plutonium are the spins alone, without the orbital moment, which opposes the spin and is usually as large or larger. The real moments on protactinium and plutonium, and their order, may be quite different, or they may vanish. With five 5f electrons plutonium's real moment is about 1 μB at most, and with six it is zero, so a larger spin here doesn't mean a larger real moment.", "r²SCAN puts the filled 5f levels of protactinium and plutonium too high and the empty ones too low, so the real gap may be much wider than r²SCAN's."], "caution": "Some of these results are doubtful; see the notes after them.", "values": {"magnetic_order": "antiferromagnetic", "kind_of_order_is_decided_in_this_method": true, "net_moment_μB_per_formula_unit": 0.0, "site_moments_μB": {"Pa": [0.88, -0.88], "Pu": [4.85, -4.85], "Se1": [0.07, -0.07], "Se2": [0.06, -0.06]}, "with_spin_orbit": {"sizes_of_spin_moments_μB": {"Pa": 0.8, "Pu": 4.67}}, "without_it_on_the_same_k_points": {"sizes_of_spin_moments_μB": {"Pa": 0.88, "Pu": 4.85}}, "list_of_orders": [{"order": "the ground state's order (spins opposed in none of the Pa–Pu pairs at 4.24 Å, none of the Pu–Pu pairs at 4.24 Å and all of the Pa–Pu pairs at 8.01 Å)", "energy_meV_per_magnetic_atom": -1.2}, {"order": "parallel spins", "energy_meV_per_magnetic_atom": 0}, {"order": "spins opposed in 1/3 of the Pa–Pu pairs at 4.24 Å, 1/3 of the Pu–Pu pairs at 4.24 Å and 5/6 of the Pa–Pu pairs at 8.01 Å", "energy_meV_per_magnetic_atom": 11.7}]}, "structure": {"cell": {"a": 8.479, "c": 22.878}, "sites": [["Tl", "9d", 0.5, 0, 0.5], ["Pa", "3a", 0, 0, 0], ["Pu", "9e", 0.5, 0, 0], ["Se", "6c", 0, 0, 0.2643], ["Se", "18h", 0.1626, 0.8374, 0.0687]], "relaxed_in": "r²SCAN+rVV10", "starting_structure": "a calculated one from the Alexandria database"}, "ground_state": {"method": "r²SCAN+rVV10", "program": "dft", "energy_above_hull_meV_per_atom": 20}, "notes_on_the_results": {"notes": ["By their coarse meshes of k-points, the list's energies can be several meV off.", "Spins are parallel out to 7.34 Å, and opposed in all of the Pa–Pu pairs at 8.01 Å and in all of the Pu–Pu pairs at 8.01 Å. The spins form alternating (001) layers, 7.6 Å apart.", "This is the lowest state found from 12 collinear starts. The list's distances and energies, per Pa or Pu atom, are from rougher runs with fewer k-points, on the structure relaxed from parallel spins. With the full k-points, and relaxed only where that promised a gain, this state lies 1.2 meV per Pa or Pu atom below parallel spins. Relaxing this order promised next to no gain, so its structure is the one to which the parallel start relaxed. The list leaves out further states, from +12.2 up.", "The ground state's band edges weren't searched for again with spin–orbit coupling, so its gap with that may be too wide."]}}